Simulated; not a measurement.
{"formula": "CsLiTiSe3", "space_group": "Cmcm", "property": "refractive index and optical absorption", "method": {"name": "r²SCAN+rVV10 by independent particles, moved to HSE06's gap, without excitons, local fields, phonons or spin–orbit coupling", "program": "dft", "known_error": "In our tests on 54 crystals with direct gaps over 1.2 eV, it missed the refractive index measured below the gap by 3% on average, while Abbe numbers were about a quarter too high, and absorption near the edge was often only half the measured."}, "notes": ["The onsets share the error of HSE06's gap. In our tests on 150 semiconductors to which it gave 1 to 4 eV, HSE06 missed the measured gap by 0.3 eV on average, and was up to about 1 eV too narrow in ionic ones.", "Coordinates of k are in the reciprocal axes of the conventional cell."], "caution": "The crystal's structure or ground state is in some doubt; see the notes after the results.", "values": {"refractive_index_at_long_wavelengths": 2.54, "electronic_permittivity": 6.45, "refractive_index_at_589_nm": 3.33, "refractive_index_at_589_nm_by_polarisation": {"along a": 2.93, "along b": 2.8, "along c": 4.27}, "birefringence_at_long_wavelengths": 0.275, "birefringence_at_589_nm": 1.469, "abbe_number": null, "onset_of_direct_absorption_at_1_per_μm_eV": 2.03, "onset_above_band_gap_eV": 0.37, "onset_of_direct_absorption_at_10_per_μm_eV": 2.17, "direct_absorption_at_589_nm_per_μm": 4.1, "efficiency_of_an_ideal_solar_cell_0.5_μm_thick_by_direct_absorption_percent": 19.3}, "structure": {"cell": {"a": 7.202, "b": 12.791, "c": 7.008}, "sites": [["Cs", "4c", 0, 0.2405, 0.25], ["Li", "4c", 0, 0.9331, 0.25], ["Ti", "4c", 0, 0.5547, 0.25], ["Se", "4c", 0, 0.7348, 0.25], ["Se", "8e", 0.2628, 0, 0]], "relaxed_in": "r²SCAN+rVV10", "starting_structure": "a calculated one, made by putting other elements into a structure from the Materials Project or the Crystallography Open Database and relaxing it with the learned potential PET-OMat"}, "ground_state": {"method": "r²SCAN+rVV10", "program": "dft", "energy_above_hull_meV_per_atom": 26, "magnetic_order": "none"}, "notes_on_the_results": {"notes": ["Every transition is moved up by 0.65 eV, which makes the least direct gap 1.74 eV, as in HSE06. The band gap in HSE06 is 1.66 eV, and without phonons nothing is absorbed between the two.", "The transition across r²SCAN+rVV10's least direct gap, at the zone-boundary point k = (0, 1, 0), is weak: its Kane energy 2|p|²/m is 0.02 eV, as a mean over polarisations (0.00 along a, 0.00 along b and 0.07 along c). The first transition at that point whose mean Kane energy is 1 eV or more lies 0.41 eV higher.", "Some polarisation reaches 1 per μm at 1.93 eV, and at 2.58 eV all of them do, a spread of 0.65 eV. By axis, it is first reached at 2.01 eV along a, 2.58 eV along b and 1.93 eV along c. In between, the strongest absorption falls back to 1.5 per μm, at 2.02 eV.", "Up to 9 eV, the mean ε₂, smoothed by 0.1 eV, has peaks of 4.5 at 2.3 eV, 7.8 at 3.1 eV, 6.1 at 4.7 eV and 4.6 at 8.6 eV.", "Light of 589 nm lies above the direct gap, so the index there is the real part of a complex one, which we haven't tested and which can change fast with the wavelength. The mean index doesn't rise from 656 nm to 486, where it is 2.97 and 2.84, so it has no Abbe number.", "The mean indices, the absorption, its onsets and the efficiency are from n and k averaged over the three principal polarisations, whose permittivities are the eigenvalues of the complex tensor. The electronic permittivity is the mean of those eigenvalues in the static limit, and so needn't be the mean index squared. At 589 nm the three polarisations have indices of 2.80, 2.93 and 4.27, and coefficients 4πk/λ of 0.10, 2.4 and 9.7 per μm. Where the polarisations differ much, a real film or powder can be far from their mean, depending on its grains' size and orientation.", "Sunlight (AM1.5G) offers 23.6 mA/cm² above the band gap of 1.66 eV, of which a film 500 nm thick on a mirror, with no reflection at its front, absorbs 15.5 by direct transitions. With only the radiative loss of a perfect absorber with that gap, a film's efficiency would be 19.3%.", "The remaining notes are on the crystal's structure and ground state.", "At its size, the gap in r²SCAN+rVV10 is typically 20 to 40% too narrow, by our tests, and can be under half the real one."]}, "run_times": {"this_property": ["HSE06 single point with band energies (12 atoms, 60 k-points, bands at 7 k-points): 31 s on 16 vCPUs (Intel Xeon).", "r²SCAN+rVV10 single point with independent-particle optics (12 atoms, 72 k-points, 36-point k-mesh for the optics, 141 bands, k·p interpolation between the k-points): 1.7 min on 4 vCPUs (Intel Xeon).", "r²SCAN+rVV10 single point with independent-particle optics (12 atoms, 72 k-points, 1 k-point for the optics, 29 empty bands): 43 s on 4 vCPUs (Intel Xeon).", "Together these used 18 vCPU-minutes."]}}